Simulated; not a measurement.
{"material": "amorphous As₃₁Sb₂₈Si₇Se₃₄", "family": "infrared chalcogenide glasses", "design": {"base": "Se", "second": "Sb", "second_percent": 28, "third": "As", "third_percent": 31, "fourth": "Si", "fourth_percent": 7}, "nominal_atomic_percent": {"As": 31.0, "Sb": 28.0, "Se": 34.0, "Si": 7.0}, "method": "One cell of this glass, which learned potentials quenched from the melt and DFT then relaxed. One cell's values scatter about the glass's. The melts were cooled under a load, which was chosen to bring six trial glasses near their measured densities. So fast a quench leaves more disorder than a real glass has, and the composition may really crystallise or unmix. VASP then calculated the cells in r²SCAN+rVV10 at one k-point, without spin. A cell counts as relaxed if no force is over 0.15 eV/Å. A learned potential proposes how the ions follow a strain or a field, and directions in which it slides are pinned. That can leave one cell's modulus a fifth too high. The moduli are Voigt's averages, an upper bound. Neighbours are counted within 0.4 Å of the sum of their covalent radii but not across four-membered rings, and their means are over the atoms. The mean bond length averages each kind of bond's median. The formation energy is from the elements' crystals and molecules, whose runs had their own cutoff and k-meshes, with no correction. The electrons' responses are plain r²SCAN's. The spectrum is of independent electrons on a finer mesh, with the empty bands raised by HSE06's shift. Tauc's line is fitted where α is 100,000 to 400,000 per cm. The index is at 1550 nm, from that spectrum alone. The index leaves out the defects' absorption, below the Tauc gap or under 0.25 eV in r²SCAN. A nearly gapless cell's index can be a fifth from the others'.", "check_against_measurements": {"summary": "Against measurements on chalcogenide films and glasses, this method's mean error, and its root-mean-square error in a change, were: density 3% low and 4% (32 cases, and 1 with no value); Young's modulus 14% low and 20% (32 cases); index 7% high and 11% (18 cases); dielectric constant κ 4% high and 24% (8 cases, and 2 with no value); Tauc gap 22% low and 29% (27 cases). Over amorphous materials of all sorts, they were 1% high and 2% for 50 bond lengths, and 1% high and 13% for 53 coordination numbers. Between like materials the Tauc gap did no better than predicting no change. There were too few cases to judge dielectric constant κ. No formation energy or thermal conductivity was compared.", "properties": {"density": {"bar": "met", "least_change_taken_as_resolved": "10%"}, "Young's modulus": {"bar": "missed, with an error in a change of 20%, against a bar of 13% and 44% for predicting no change", "least_change_taken_as_resolved": "22%"}, "refractive index": {"bar": "missed, with an error in a change of 11%, against a bar of 3.5% and 22% for predicting no change", "least_change_taken_as_resolved": "13%"}, "mean bond length": {"bar": "missed, with an error in a change of 2.7% among films, against a bar of 2% and 22% for predicting no change", "least_change_taken_as_resolved": "4%"}, "mean coordination number": {"bar": "missed, with an error in a change of 13% (15% among films), against a bar of 10% and 69% for predicting no change", "least_change_taken_as_resolved": "17%"}}, "failed": {"Tauc gap, between like materials": "an error in a change of 29%, against a bar of 9% and 24% for predicting no change"}}, "doubts": ["Its gap in r²SCAN is under 0.25 eV on the spectrum's finer mesh, and defect levels often inflate such a cell's ε∞, which here is 14.8."], "atoms_in_the_cell": {"As": 30, "Sb": 28, "Se": 33, "Si": 7}, "density_g_per_cm3": 5.093, "youngs_modulus_gpa": 27.177, "mean_coordination": 2.816, "mean_bond_length_angstrom": 2.572, "formation_energy_ev_per_atom": -0.057, "static_dielectric_constant": 25.564, "refractive_index": 4.247, "tauc_gap_ev": 0.657, "bulk_modulus_gpa": 20.024, "shear_modulus_gpa": 10.668, "electronic_dielectric_constant": 14.838, "hse06_gap_between_levels_at_gamma_ev": 0.609, "failures": [], "structure_from_the_learned_potential": {"cubic_cell_side_angstrom": 13.939, "positions_angstrom": {"As": [[8.888, 8.868, 6.396], [11.517, 11.359, 2.251], [12.893, 12.187, 13.15], [8.868, 4.214, 5.956], [11.44, 13.246, 10.506], [13.66, 1.418, 6.367], [13.721, 11.038, 1.214], [1.246, 13.814, 2.784], [9.502, 5.805, 4.166], [8.252, 5.194, 0.224], [8.227, 1.486, 1.074], [6.891, 2.75, 2.791], [12.542, 4.915, 4.65], [1.145, 7.916, 13.684], [12.94, 10.826, 7.135], [10.917, 12.995, 0.548], [1.354, 8.421, 6.171], [10.661, 11.445, 7.811], [0.103, 2.958, 4.49], [13.767, 6.524, 3.215], [6.447, 0.307, 13.671], [6.684, 5.817, 10.714], [7.45, 6.982, 8.704], [2.199, 9.289, 2.361], [10.886, 4.155, 2.994], [1.656, 6.385, 4.865], [10.325, 13.813, 8.361], [0.691, 9.8, 4.226], [12.484, 8.539, 3.921], [11.238, 1.321, 6.593]], "Sb": [[13.011, 1.45, 2.525], [6.036, 11.488, 13.887], [11.778, 13.154, 4.177], [3.077, 8.426, 10.402], [12.624, 8.184, 6.617], [12.595, 8.724, 0.423], [8.829, 1.921, 4.441], [7.007, 12.499, 5.747], [3.681, 7.337, 3.401], [5.258, 9.391, 7.038], [9.279, 11.3, 13.247], [4.082, 0.912, 0.805], [6.093, 1.152, 11.022], [7.279, 5.419, 2.677], [0.351, 2.858, 8.56], [0.131, 10.881, 9.59], [3.68, 11.473, 3.075], [2.36, 13.26, 11.246], [2.901, 1.776, 3.898], [9.627, 11.259, 5.377], [0.479, 12.562, 5.116], [12.615, 1.616, 11.213], [0.451, 0.43, 13.169], [9.357, 5.007, 10.809], [6.199, 5.558, 6.635], [5.051, 13.018, 9.437], [11.471, 9.844, 11.927], [8.298, 9.531, 9.055]], "Se": [[11.17, 5.568, 1.047], [5.511, 3.578, 8.257], [6.863, 8.542, 5.147], [4.976, 0.28, 3.205], [7.315, 1.027, 6.347], [11.001, 2.454, 13.113], [12.976, 5.051, 11.769], [3.177, 1.107, 6.433], [0.754, 7.28, 9.826], [2.028, 4.551, 7.59], [6.212, 9.691, 10.938], [8.859, 8.945, 1.35], [3.068, 5.381, 1.732], [0.387, 3.518, 0.924], [12.343, 4.611, 8.233], [8.55, 13.566, 2.506], [1.888, 9.767, 12.377], [2.64, 10.446, 8.87], [4.104, 7.126, 7.453], [10.172, 7.487, 12.113], [2.886, 5.09, 11.918], [7.297, 12.098, 8.394], [4.518, 4.16, 4.859], [4.87, 7.878, 13.664], [0.599, 13.427, 9.166], [3.525, 1.668, 11.291], [6.04, 10.627, 2.403], [9.195, 13.266, 11.376], [9.115, 2.792, 9.267], [3.675, 10.988, 5.679], [5.967, 4.314, 13.428], [9.793, 6.485, 8.656], [3.467, 12.417, 0.082]], "Si": [[12.471, 4.066, 13.78], [6.635, 7.784, 12.129], [10.505, 3.397, 7.56], [8.436, 7.585, 13.602], [3.786, 3.277, 6.813], [4.184, 5.729, 13.734], [0.913, 6.348, 11.904]]}}, "structure_relaxed_by_dft": {"cubic_cell_side_angstrom": 14.025, "positions_angstrom": {"As": [[9.134, 9.029, 6.266], [11.468, 11.3, 2.307], [13.003, 12.17, 13.24], [8.907, 4.255, 6.007], [11.363, 13.335, 10.804], [13.653, 1.365, 6.568], [13.719, 11.044, 1.277], [1.105, 13.854, 2.877], [9.611, 5.845, 4.21], [8.377, 5.2, 0.224], [8.253, 1.558, 1.022], [6.986, 2.789, 2.831], [12.652, 4.932, 4.773], [1.188, 8.01, 13.727], [13.042, 10.81, 7.237], [10.936, 12.984, 0.593], [1.508, 8.516, 6.169], [10.802, 11.545, 8.008], [0.08, 2.919, 4.682], [13.878, 6.518, 3.268], [6.455, 0.34, 13.663], [6.713, 5.919, 10.689], [7.476, 7.035, 8.621], [2.234, 9.436, 2.335], [11.008, 4.176, 3.081], [1.856, 6.517, 4.79], [10.414, 13.902, 8.576], [0.711, 9.831, 4.236], [12.599, 8.541, 4.002], [11.228, 1.283, 6.728]], "Sb": [[13.053, 1.54, 2.636], [6.009, 11.624, 13.972], [11.899, 13.05, 4.219], [3.129, 8.437, 10.402], [12.853, 8.153, 6.661], [12.706, 8.752, 0.338], [8.948, 2.0, 4.452], [7.008, 12.679, 5.896], [3.823, 7.527, 3.263], [5.445, 9.456, 7.02], [9.249, 11.294, 13.391], [4.093, 0.91, 0.746], [5.975, 1.077, 10.963], [7.396, 5.464, 2.681], [0.315, 2.928, 8.657], [0.126, 10.837, 9.718], [3.677, 11.64, 3.092], [2.301, 13.324, 11.359], [2.776, 1.736, 3.848], [9.712, 11.564, 5.613], [0.483, 12.416, 5.243], [12.666, 1.575, 11.332], [0.416, 0.366, 13.281], [9.354, 5.052, 10.787], [6.161, 5.547, 6.519], [5.021, 12.947, 9.442], [11.417, 9.861, 11.963], [8.332, 9.59, 9.05]], "Se": [[11.293, 5.615, 1.129], [5.301, 3.726, 8.225], [7.072, 8.629, 5.121], [4.957, 0.368, 3.172], [7.385, 1.137, 6.374], [11.112, 2.469, 13.284], [13.21, 4.957, 11.928], [3.124, 1.145, 6.401], [0.802, 7.23, 9.899], [1.742, 4.576, 7.224], [6.404, 9.825, 11.042], [8.951, 8.971, 1.297], [3.114, 5.549, 1.651], [0.347, 3.438, 1.139], [12.315, 4.594, 8.418], [8.664, 13.68, 2.376], [1.981, 9.82, 12.339], [2.559, 10.437, 8.853], [4.192, 7.235, 7.396], [10.372, 7.413, 12.19], [3.025, 5.241, 11.939], [7.371, 12.297, 8.504], [4.438, 4.212, 4.756], [5.058, 7.977, 13.733], [0.504, 13.423, 9.337], [3.449, 1.656, 11.365], [6.035, 10.778, 2.419], [9.134, 13.457, 11.679], [9.024, 2.807, 9.304], [3.827, 11.085, 5.707], [6.076, 4.369, 13.47], [9.847, 6.529, 8.654], [3.397, 12.443, 0.19]], "Si": [[12.578, 4.077, 13.957], [6.791, 7.858, 12.155], [10.508, 3.378, 7.662], [8.573, 7.579, 13.634], [3.643, 3.366, 6.696], [4.328, 5.832, 13.782], [0.986, 6.37, 12.006]]}}, "run_times": ["melt and quench on a learned NEP in LAMMPS, and an anneal on PET-MAD-S 1.6, 6 runs (98 to 102 atoms): 1,476 to 1,625 s each on 4 vCPUs (AMD EPYC).", "r²SCAN+rVV10 relaxation in VASP, 6 runs (98 to 102 atoms): 451 to 1,785 s each on 16 vCPUs (AMD EPYC, Intel Xeon).", "r²SCAN response to a field in VASP, with no result: 8,598 s on 16 vCPUs (AMD EPYC).", "r²SCAN+rVV10 elastic constants in VASP, 6 runs (98 to 102 atoms): 693 to 1,774 s each on 16 vCPUs (AMD EPYC, Intel Xeon).", "HSE06 levels in VASP, 4 runs (98 to 102 atoms): 114 to 225 s each on 16 vCPUs (AMD EPYC, Intel Xeon).", "r²SCAN optical spectrum in VASP, 4 runs (98 to 102 atoms): 529 to 780 s each on 16 vCPUs (AMD EPYC).", "r²SCAN response to a field in VASP, 3 runs (98 to 102 atoms): 1,682 to 3,262 s each on 16 vCPUs (AMD EPYC, Intel Xeon).", "r²SCAN+rVV10 force constants in VASP, 2 runs (98 to 102 atoms): 382 to 912 s each on 16 vCPUs (AMD EPYC, Intel Xeon)."]}